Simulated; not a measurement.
{"series": "Loss of X from Ti(MeCp)X3 as a radical, in the gas", "what_changes": "the ligand X", "about": "These values are gathered from the members' own records, and the series may have further members that aren't given here. A pair of members is compared in the methods that have both. The methods disagree on it if two put it in opposite orders, each by more than any stated margin, and it's otherwise too close to tell if one is within that margin. Signs are counted likewise. A percentage is null where the mean size is within the margin. Agreement between methods doesn't show that they're right.", "quantities": [{"quantity": "the reaction's enthalpy at 298 K, in kJ/mol", "methods_and_checks": ["Single points, in Gaussian bases, on PBE0-D3(BJ) structures, with shared vibrational and spin–orbit terms. CCSD(T) is in a triple-zeta basis, with MP2's correction to quadruple zeta. A member may never have been made. The check that follows covers only the members that are marked as within it. On 30 measured transition metals' bond enthalpies (nearly all to F, Cl or methyl, and none of them to Zr or Hf), ωB97M-V is off by a mean of 18 kJ/mol (4.8%), and passes the marks that were set beforehand."], "members": [{"member": "Ti(MeCp)H3 (X = H)", "ωB97M-V": 230.3, "PBE0-D3(BJ)": 227.3, "r²SCAN-D4": 249.7, "ωB97M(2)": 240.8, "CCSD(T)": 248.3}, {"member": "Ti(MeCp)Me3 (X = Me)", "note": "It's within the check.", "ωB97M-V": 228.0, "PBE0-D3(BJ)": 228.8, "r²SCAN-D4": 237.1, "ωB97M(2)": 243.0, "CCSD(T)": 243.8}, {"member": "Ti(MeCp)Et3 (X = Et)", "note": "It's within the check.", "ωB97M-V": 203.1, "PBE0-D3(BJ)": 202.3, "r²SCAN-D4": 208.8, "ωB97M(2)": 219.8, "CCSD(T)": 225.0}, {"member": "Ti(MeCp)F3 (X = F)", "note": "It's within the check.", "ωB97M-V": 506.4, "PBE0-D3(BJ)": 506.8, "r²SCAN-D4": 549.6, "ωB97M(2)": 522.4, "CCSD(T)": 521.9}, {"member": "Ti(MeCp)Cl3 (X = Cl)", "note": "It's within the check.", "ωB97M-V": 333.9, "PBE0-D3(BJ)": 348.6, "r²SCAN-D4": 378.7, "ωB97M(2)": 363.6, "CCSD(T)": 357.8}, {"member": "Ti(MeCp)Br3 (X = Br)", "note": "It's within the check. ωB97M-V's reaction energy is 43 kJ/mol below CCSD(T)'s 319 (both electronic), so the main value is unsure.", "ωB97M-V": 256.6, "PBE0-D3(BJ)": 283.6, "r²SCAN-D4": 312.2, "ωB97M(2)": 306.0, "CCSD(T)": 300.0}, {"member": "Ti(MeCp)I3 (X = I)", "note": "It's within the check. ωB97M-V's reaction energy is 54 kJ/mol below CCSD(T)'s 265 (both electronic), so the main value is unsure.", "ωB97M-V": 177.9, "PBE0-D3(BJ)": 212.1, "r²SCAN-D4": 232.2, "ωB97M(2)": 241.5, "CCSD(T)": 232.1}, {"member": "Ti(MeCp)(NH2)3 (X = NH2, amido)", "note": "ωB97M-V's reaction energy is 26 kJ/mol below CCSD(T)'s 339 (both electronic), so the main value is unsure.", "ωB97M-V": 298.3, "PBE0-D3(BJ)": 301.9, "r²SCAN-D4": 320.2, "ωB97M(2)": 323.4, "CCSD(T)": 323.9}, {"member": "Ti(MeCp)(NMe2)3 (X = NMe2, dimethylamido)", "note": "ωB97M-V's reaction energy is 42 kJ/mol below CCSD(T)'s 311 (both electronic), so the main value is unsure.", "ωB97M-V": 256.3, "PBE0-D3(BJ)": 258.4, "r²SCAN-D4": 272.3, "ωB97M(2)": 292.9, "CCSD(T)": 298.6}, {"member": "Ti(MeCp)(NEtMe)3 (X = NEtMe, ethylmethylamido)", "ωB97M-V": 260.9, "PBE0-D3(BJ)": 258.9, "r²SCAN-D4": 272.2, "ωB97M(2)": 296.2}, {"member": "Ti(MeCp)(NEt2)3 (X = NEt2, diethylamido)", "ωB97M-V": 246.1, "PBE0-D3(BJ)": 242.6, "r²SCAN-D4": 255.9, "ωB97M(2)": 280.0}, {"member": "Ti(MeCp)(OH)3 (X = OH, hydroxo)", "ωB97M-V": 379.3, "PBE0-D3(BJ)": 381.0, "r²SCAN-D4": 411.5, "ωB97M(2)": 401.1, "CCSD(T)": 402.5}, {"member": "Ti(MeCp)(OMe)3 (X = OMe, methoxo)", "note": "ωB97M-V's reaction energy is 34 kJ/mol below CCSD(T)'s 382 (both electronic), so the main value is unsure.", "ωB97M-V": 333.6, "PBE0-D3(BJ)": 331.2, "r²SCAN-D4": 358.0, "ωB97M(2)": 361.8, "CCSD(T)": 367.4}, {"member": "Ti(MeCp)(OEt)3 (X = OEt, ethoxo)", "note": "ωB97M-V's reaction energy is 36 kJ/mol below CCSD(T)'s 390 (both electronic), so the main value is unsure.", "ωB97M-V": 339.1, "PBE0-D3(BJ)": 336.5, "r²SCAN-D4": 362.4, "ωB97M(2)": 368.2, "CCSD(T)": 375.3}, {"member": "Ti(MeCp)(OiPr)3 (X = OiPr, isopropoxo)", "ωB97M-V": 349.5, "PBE0-D3(BJ)": 346.4, "r²SCAN-D4": 370.7, "ωB97M(2)": 377.9}, {"member": "Ti(MeCp)(OtBu)3 (X = OtBu, tert-butoxo)", "ωB97M-V": 347.0, "PBE0-D3(BJ)": 342.6, "r²SCAN-D4": 364.4, "ωB97M(2)": 372.6}], "agreement": {"margin": 4.0, "all methods": {"on_each_member's_sign": {"agree": 16, "disagree": 0}, "on_each_pair's_order": {"agree": 107, "disagree": 6, "too_close_to_tell": 7}}, "PBE0-D3(BJ) against ωB97M-V": {"on_each_member's_sign": {"agree": 16, "disagree": 0}, "on_each_pair's_order": {"agree": 110, "disagree": 4, "too_close_to_tell": 6}, "mean_difference": 3.92, "mean_absolute_difference_as_percent_of_the_mean_size": 2.2, "mean_absolute_difference_in_changes_between_members_as_percent_of_their_mean_size": 11.9}, "r²SCAN-D4 against ωB97M-V": {"on_each_member's_sign": {"agree": 16, "disagree": 0}, "on_each_pair's_order": {"agree": 109, "disagree": 5, "too_close_to_tell": 6}, "mean_difference": 25.6, "mean_absolute_difference_as_percent_of_the_mean_size": 8.6, "mean_absolute_difference_in_changes_between_members_as_percent_of_their_mean_size": 19.9}, "ωB97M(2) against ωB97M-V": {"on_each_member's_sign": {"agree": 16, "disagree": 0}, "on_each_pair's_order": {"agree": 111, "disagree": 2, "too_close_to_tell": 7}, "mean_difference": 29.1, "mean_absolute_difference_as_percent_of_the_mean_size": 9.8, "mean_absolute_difference_in_changes_between_members_as_percent_of_their_mean_size": 16.1}, "CCSD(T) against ωB97M-V": {"on_each_member's_sign": {"agree": 12, "disagree": 0}, "on_each_pair's_order": {"agree": 62, "disagree": 1, "too_close_to_tell": 3}, "mean_difference": 29.5, "mean_absolute_difference_as_percent_of_the_mean_size": 10.0, "mean_absolute_difference_in_changes_between_members_as_percent_of_their_mean_size": 14.0}}}, {"quantity": "the length of the bond that breaks, in Å", "methods_and_checks": ["Relaxed in PBE0-D3(BJ), in the DFT code. On 33 measured gas-phase bond lengths, PBE0-D3(BJ) is off by a mean of 0.009 Å (0.5%), and passes the marks that were set beforehand."], "members": [{"member": "Ti(MeCp)H3 (X = H)", "PBE0-D3(BJ)": 1.714}, {"member": "Ti(MeCp)Me3 (X = Me)", "PBE0-D3(BJ)": 2.085}, {"member": "Ti(MeCp)Et3 (X = Et)", "PBE0-D3(BJ)": 2.095}, {"member": "Ti(MeCp)F3 (X = F)", "PBE0-D3(BJ)": 1.774}, {"member": "Ti(MeCp)Cl3 (X = Cl)", "PBE0-D3(BJ)": 2.219}, {"member": "Ti(MeCp)Br3 (X = Br)", "PBE0-D3(BJ)": 2.373}, {"member": "Ti(MeCp)I3 (X = I)", "PBE0-D3(BJ)": 2.597}, {"member": "Ti(MeCp)(NH2)3 (X = NH2, amido)", "PBE0-D3(BJ)": 1.906}, {"member": "Ti(MeCp)(NMe2)3 (X = NMe2, dimethylamido)", "PBE0-D3(BJ)": 1.922}, {"member": "Ti(MeCp)(NEtMe)3 (X = NEtMe, ethylmethylamido)", "PBE0-D3(BJ)": 1.935}, {"member": "Ti(MeCp)(NEt2)3 (X = NEt2, diethylamido)", "PBE0-D3(BJ)": 1.939}, {"member": "Ti(MeCp)(OH)3 (X = OH, hydroxo)", "PBE0-D3(BJ)": 1.843}, {"member": "Ti(MeCp)(OMe)3 (X = OMe, methoxo)", "PBE0-D3(BJ)": 1.834}, {"member": "Ti(MeCp)(OEt)3 (X = OEt, ethoxo)", "PBE0-D3(BJ)": 1.834}, {"member": "Ti(MeCp)(OiPr)3 (X = OiPr, isopropoxo)", "PBE0-D3(BJ)": 1.832}, {"member": "Ti(MeCp)(OtBu)3 (X = OtBu, tert-butoxo)", "PBE0-D3(BJ)": 1.822}]}]}